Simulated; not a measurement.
{"formula": "C13H10ClNO", "space_group": "P-1", "property": "effective masses", "method": {"name": "r²SCAN+rVV10 without spin–orbit coupling or phonons, as the bare bands' conductivity masses, averaged over each edge's carriers at 300 K", "program": "The DFT code and BoltzTraP2 26.3.1"}, "notes": ["A carrier's mass is the harmonic mean over directions.", "The distance to the next band is the least at one k-point, among the states within 0.1 eV of the edge.", "Coordinates of k are in the reciprocal axes of the conventional cell.", "The remaining notes are on the crystal's structure and ground state.", "In a crystal of molecules, the gap in r²SCAN+rVV10 was typically 35 to 45% narrower than by G₀W₀ in our tests."], "structure": {"cell": {"a": 5.39, "b": 7.402, "c": 13.276, "alpha": 104.2, "beta": 97.86, "gamma": 90.79}, "sites": [["C", "2i", 0.0357, 0.4154, 0.1584], ["C", "2i", 0.0708, 0.4897, 0.668], ["C", "2i", 0.1289, 0.593, 0.771], ["C", "2i", 0.1512, 0.6214, 0.3649], ["C", "2i", 0.2019, 0.9946, 0.6708], ["C", "2i", 0.2052, 0.0898, 0.7752], ["C", "2i", 0.2568, 0.5251, 0.1895], ["C", "2i", 0.3153, 0.6284, 0.293], ["C", "2i", 0.3907, 0.0271, 0.1799], ["C", "2i", 0.3912, 0.1195, 0.2844], ["C", "2i", 0.4047, 0.8896, 0.6405], ["C", "2i", 0.4077, 0.0782, 0.8501], ["C", "2i", 0.4181, 0.7863, 0.5301], ["H", "2i", 0.0364, 0.7442, 0.5055], ["H", "2i", 0.0431, 0.0061, 0.6133], ["H", "2i", 0.0495, 0.174, 0.7978], ["H", "2i", 0.2011, 0.4911, 0.6129], ["H", "2i", 0.2333, 0.038, 0.1219], ["H", "2i", 0.3, 0.6799, 0.7959], ["H", "2i", 0.2355, 0.2019, 0.3087], ["H", "2i", 0.3824, 0.5322, 0.1333], ["H", "2i", 0.4085, 0.1513, 0.9316], ["H", "2i", 0.4859, 0.7154, 0.3169], ["O", "2i", 0.3793, 0.2461, 0.5021], ["N", "2i", 0.1922, 0.7276, 0.4696], ["Cl", "2i", 0.0396, 0.7157, 0.9707]], "relaxed_in": "r²SCAN+rVV10", "starting_structure": "a measured one from the Crystallography Open Database"}, "values": {"electron_mass_mₑ": 6.2, "electron_masses_by_direction_mₑ": {"at 10° from the normal to the bc plane": 2.9, "at 14° from [011]": 11, "at 18° from [1−11]": 22}, "electron_density_of_states_mass_mₑ": 7.1, "effective_density_of_conduction_states_at_300_K_per_cm3": 4.7e+20, "conduction_bottom_at": "zone-boundary point k = (0.5, −0.5, 0)", "distance_to_the_next_conduction_band_eV": 0.01, "hole_mass_mₑ": 8.1, "hole_masses_by_direction_mₑ": {"at 9° from the normal to the ab plane": 4.6, "at 4° from a": 11, "at 8° from b": 16}, "hole_density_of_states_mass_mₑ": 9.8, "effective_density_of_valence_states_at_300_K_per_cm3": 7.7e+20, "valence_top_at": "near k = (0.13, 0.43, −0.72)", "distance_to_the_next_valence_band_eV": 0.0}, "ground_state": {"method": "r²SCAN+rVV10", "program": "dft", "energy_above_hull_meV_per_atom": 225, "magnetic_order": "none"}, "notes_on_the_results": {"notes": ["The remaining notes are on the crystal's structure and ground state.", "Its volume ends 7% smaller than in the measured structure from which it began. The calculation leaves out thermal and zero-point expansion."], "on_the_method": {"known_error": "We have no test on crystals of molecules or on bands as narrow as its electrons' and holes', whose masses depend strongly on the functional, and whose real carriers often hop as small polarons."}}, "run_times": {"this_property": ["r²SCAN+rVV10 single point with band energies, 6 runs (52 atoms, 24 k-points): from 12 s (bands at 1 k-point) to 73 s (bands at 320 k-points) on 16 vCPUs (Intel Xeon), summing to 4.5 min.", "BoltzTraP2, band interpolation and Boltzmann transport (52 atoms, 5 bands, 597 irreducible k-points): 8 s on 4 vCPUs (AMD EPYC).", "Together these used 73 vCPU-minutes."]}}